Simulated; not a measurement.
{"formula": "MgAl2O4", "space_group": "Pnma", "property": "Bader charges", "method": {"name": "r²SCAN, with Bader's analysis of the density", "program": "our DFT code", "known_error": "In our tests on over 100 crystals, our DFT code's and VASP's mean charges of an element differed by 0.01 e in the median, and by about 0.3 e at most, in perchlorates, where our DFT code's match a calculation with all the electrons."}, "notes": ["A Bader charge is not an oxidation state: in a salt it's usually smaller, and in an alloy it also counts how the atoms share the space.", "Our own script averages the atoms' charges, and gives any maximum of the density on a bond between two like atoms of a non-metal or metalloid to those atoms.", "The remaining notes are on the crystal's structure and ground state.", "The measured crystal that matches it was made under high pressure, and may be only metastable at normal pressure.", "A real form can lie above another if it is made at high pressure or temperature. DFT can also misrank two forms, as r²SCAN puts rutile above anatase, and hcp Co above bcc.", "The gap in r²SCAN is typically 20 to 30% too narrow, by our tests."], "values": {"mean_charges_e": {"Mg": 1.77, "Al": 2.58, "O": -1.73}, "mean_basin_volumes_Å3": {"Mg": 4.7, "Al": 3.1, "O": 12.2}}, "structure": {"cell": {"a": 8.661, "b": 2.784, "c": 9.932}, "sites": [["Mg", "4c", 0.2451, 0.25, 0.1524], ["Al", "4c", 0.0585, 0.25, 0.3834], ["Al", "4c", 0.0868, 0.25, 0.8967], ["O", "4c", 0.0883, 0.25, 0.5706], ["O", "4c", 0.2992, 0.25, 0.8315], ["O", "4c", 0.3799, 0.25, 0.5292], ["O", "4c", 0.4638, 0.25, 0.2838]], "relaxed_in": "r²SCAN", "starting_structure": "a measured one from the Crystallography Open Database"}, "ground_state": {"method": "r²SCAN", "program": "our DFT code", "energy_above_hull_meV_per_atom": 90, "magnetic_order": "none"}, "notes_on_the_results": {"notes": ["The remaining notes are on the crystal's structure and ground state.", "The crystal lies 90 meV per atom above another structure of this formula, a measured one (COD 9005807) in space group Fd-3m."]}, "run_times": {"this_property": ["Our DFT code, r²SCAN single point with Bader charges (28 atoms, 162 k-points): 14 s on 16 vCPUs (AMD EPYC)."]}}